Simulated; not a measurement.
{"material": "amorphous Si₁O₀.₄₄N₁.₀₄ on GaSb", "family": "amorphous insulators on silicon, germanium and other cubic channels", "design": {"channel": "GaSb", "host": "Si", "guest": null, "share": 0.5, "nitrogen": 0.7}, "what": "one periodic stack of amorphous Si₁O₀.₄₄N₁.₀₄ and GaSb(001), with two interfaces", "formula": "Ga48N88O38Sb40Si79", "method": "A stack is periodic, with two abrupt interfaces on GaSb(001), and has no native oxide, interlayer, hydrogen or fixed charge. Both of the channel's faces end in Ga. The insulator has just enough extra anions to take the electrons of the faces' cut bonds. The insulator was melted and quenched between the faces by the learned potential PET-MAD, with every mass set to 25 u, under restraints that keep the channel whole, its back bonds free of anions, the anions apart and the film unpolarised. Then r²SCAN relaxed it for up to about eight steps at one k-point, with the channel's inner planes held, and lined up the two sides by the potentials at their atoms. The insulator's edges are medians over 5 cells of the glass alone, which PET-MAD quenched and r²SCAN relaxed. They are from PBE0 with 1/ε∞ of exact exchange, in one snapshot of PET-MAD's zero-point and 300 K vibrations. The channel's edges are HSE06's at r²SCAN's lattice, with the valence edge raised as spin–orbit coupling raises r²SCAN's. The code is our DFT code, but for the channel's lattice and spin–orbit shift and the glass's ε∞, which are VASP's.", "check_against_measurements": {"summary": "This method failed its check, against internal photoemission from one group on 12 channels and photoemission from seven groups on silicon. Between channels, a change in the insulator's conduction edge over the channel's valence edge was 0.68 eV off (root mean square), where 0.5 was allowed and predicting no change gives 0.70. A change of insulator was 0.69 eV off for electrons, against 0.64, and 0.87 for holes, against 0.92. Without silica, both were about twice as far off as predicting no change. Against internal photoemission, the conduction edges of insulators other than silica lay 0.5 eV too low on silicon, on average, and 0.5 eV too high on germanium. Barriers for holes were 0.7 eV too high on average, and Al₂O₃'s and HfO₂'s on silicon 0.9 to 2.3 eV too high. Nine of the alloy channels weren't compared, SiGe among them. The channel's gap, which the barrier for electrons subtracts, is unchecked, as are the density, the permittivity and the bonds.", "properties": {}}, "caveats": ["The potential feels no long-range field, and it sets where the ions near the interface end up, and so the interface's dipole. Melting eight pairs again in r²SCAN moved their mean barriers by up to 0.7 eV, and the standard errors leave that out.", "A stack has a gap if r²SCAN gives it over 0.3 eV at its one k-point. The others are averaged in, and the mean is unsound if they are the majority.", "By our own rule, a cell is partly crystallised if its cations' strongest Bragg peak is over half a perfect crystal's. Glassy ones have 0.15 to 0.4 of it, and some lie between.", "The hybrid's gaps of these glasses can miss those of real films by about 2 eV either way. Silica's is 9.9 eV against a measured 8.9 (Afanas'ev and Stesmans, 2000)."], "this_stack": {"electron_barrier_ev": null, "hole_barrier_ev": null, "r2scan_gap_at_one_k_point_ev": 0.082}, "mean_of_all_stacks": {"electron_barrier_ev": null, "hole_barrier_ev": null, "percent_with_a_gap": 20.0}, "partly_crystallised": false, "strongest_bragg_peak_of_the_cations": 0.177, "mean_atom_of_the_channel_faces": {"bonds_to_insulator_anions": 1.562, "bonds_to_insulator_cations": 0.062, "bonds_along_the_face": 0.0, "share_with_under_four_bonds": 0.5}, "largest_force_left_ev_angstrom": 0.086, "quench_ps": 13.8, "structure_from_learned_potential": {"lattice_angstrom": [[12.272, 0.0, 0.0], [0.0, 12.272, 0.0], [0.0, 0.0, 34.717]], "sites_fractional": [["Ga", 0.9911, 0.9987, 0.439], ["Ga", 0.3297, 0.3296, 0.4411], ["Ga", 0.941, 0.4405, 0.4267], ["Ga", 0.2356, 0.7288, 0.4451], ["Ga", 0.5357, 0.0598, 0.46], ["Ga", 0.7361, 0.2393, 0.4334], ["Ga", 0.5125, 0.529, 0.4429], ["Ga", 0.7749, 0.7979, 0.436], ["Sb", 0.1286, 0.3666, 0.4008], ["Sb", 0.3815, 0.1274, 0.4051], ["Sb", 0.1308, 0.874, 0.3999], ["Sb", 0.3773, 0.6367, 0.3969], ["Sb", 0.6109, 0.3796, 0.3966], ["Sb", 0.874, 0.1221, 0.3922], ["Sb", 0.6151, 0.8983, 0.4013], ["Sb", 0.8679, 0.6277, 0.3978], ["Ga", 0.0022, 0.2506, 0.3531], ["Ga", 0.2595, 0.0016, 0.3569], ["Ga", 0.0024, 0.7488, 0.3549], ["Ga", 0.2457, 0.4985, 0.355], ["Ga", 0.4915, 0.2433, 0.3544], ["Ga", 0.7464, 0.9963, 0.3525], ["Ga", 0.507, 0.7627, 0.3543], ["Ga", 0.7459, 0.5001, 0.3537], ["Sb", 0.125, 0.125, 0.3093], ["Sb", 0.375, 0.375, 0.3093], ["Sb", 0.125, 0.625, 0.3093], ["Sb", 0.375, 0.875, 0.3093], ["Sb", 0.625, 0.125, 0.3093], ["Sb", 0.875, 0.375, 0.3093], ["Sb", 0.625, 0.625, 0.3093], ["Sb", 0.875, 0.875, 0.3093], ["Ga", 0.0, 0.0, 0.2651], ["Ga", 0.25, 0.25, 0.2651], ["Ga", 0.0, 0.5, 0.2651], ["Ga", 0.25, 0.75, 0.2651], ["Ga", 0.5, 0.0, 0.2651], ["Ga", 0.75, 0.25, 0.2651], ["Ga", 0.5, 0.5, 0.2651], ["Ga", 0.75, 0.75, 0.2651], ["Sb", 0.125, 0.375, 0.2209], ["Sb", 0.375, 0.125, 0.2209], ["Sb", 0.125, 0.875, 0.2209], ["Sb", 0.375, 0.625, 0.2209], ["Sb", 0.625, 0.375, 0.2209], ["Sb", 0.875, 0.125, 0.2209], ["Sb", 0.625, 0.875, 0.2209], ["Sb", 0.875, 0.625, 0.2209], ["Ga", 0.0, 0.25, 0.1767], ["Ga", 0.25, 0.0, 0.1767], ["Ga", 0.0, 0.75, 0.1767], ["Ga", 0.25, 0.5, 0.1767], ["Ga", 0.5, 0.25, 0.1767], ["Ga", 0.75, 0.0, 0.1767], ["Ga", 0.5, 0.75, 0.1767], ["Ga", 0.75, 0.5, 0.1767], ["Sb", 0.125, 0.125, 0.1326], ["Sb", 0.375, 0.375, 0.1326], ["Sb", 0.125, 0.625, 0.1326], ["Sb", 0.375, 0.875, 0.1326], ["Sb", 0.625, 0.125, 0.1326], ["Sb", 0.875, 0.375, 0.1326], ["Sb", 0.625, 0.625, 0.1326], ["Sb", 0.875, 0.875, 0.1326], ["Ga", 0.0001, 0.9982, 0.0835], ["Ga", 0.2453, 0.2537, 0.0845], ["Ga", 0.9999, 0.4956, 0.0859], ["Ga", 0.2384, 0.7601, 0.0876], ["Ga", 0.5037, 0.9952, 0.089], ["Ga", 0.7506, 0.2471, 0.0898], ["Ga", 0.4876, 0.512, 0.0888], ["Ga", 0.7643, 0.7319, 0.0858], ["Sb", 0.1034, 0.365, 0.0351], ["Sb", 0.3836, 0.1209, 0.0441], ["Sb", 0.1359, 0.8817, 0.0342], ["Sb", 0.3501, 0.628, 0.0438], ["Sb", 0.6471, 0.4049, 0.0517], ["Sb", 0.8514, 0.1117, 0.0403], ["Sb", 0.6213, 0.855, 0.0466], ["Sb", 0.9012, 0.6227, 0.0352], ["Ga", 0.9592, 0.2276, 0.989], ["Ga", 0.31, 0.9768, 0.991], ["Ga", 0.0498, 0.767, 0.9718], ["Ga", 0.1786, 0.5496, 0.0006], ["Ga", 0.5607, 0.2282, 0.0276], ["Ga", 0.7412, 0.9572, 0.9954], ["Ga", 0.4755, 0.7588, 0.0017], ["Ga", 0.8089, 0.445, 0.9985], ["N", 0.2346, 0.9334, 0.7474], ["N", 0.5214, 0.4594, 0.6684], ["Si", 0.9159, 0.8179, 0.8429], ["Si", 0.6592, 0.0206, 0.5822], ["O", 0.7902, 0.1218, 0.6477], ["Si", 0.766, 0.0246, 0.9086], ["O", 0.5309, 0.5581, 0.9089], ["Si", 0.7096, 0.2037, 0.5167], ["N", 0.8152, 0.9846, 0.7687], ["O", 0.3963, 0.5227, 0.4772], ["O", 0.3223, 0.3596, 0.5168], ["O", 0.0844, 0.9034, 0.942], ["Si", 0.8319, 0.6077, 0.6593], ["N", 0.9525, 0.1378, 0.8278], ["N", 0.1695, 0.7344, 0.5653], ["O", 0.4233, 0.6579, 0.6228], ["Si", 0.2915, 0.6886, 0.8941], ["N", 0.9784, 0.6254, 0.7762], ["N", 0.5241, 0.446, 0.5353], ["O", 0.1703, 0.7776, 0.6462], ["N", 0.1079, 0.0305, 0.8895], ["Si", 0.0218, 0.406, 0.788], ["Si", 0.3589, 0.1563, 0.6656], ["Si", 0.7036, 0.8264, 0.5894], ["Si", 0.3364, 0.6583, 0.8071], ["N", 0.6291, 0.0062, 0.6885], ["N", 0.5724, 0.7784, 0.6829], ["Si", 0.1443, 0.7446, 0.6912], ["N", 0.2387, 0.5017, 0.6279], ["Si", 0.8041, 0.2128, 0.6815], ["Si", 0.8777, 0.8554, 0.4981], ["N", 0.4173, 0.8751, 0.9734], ["Si", 0.5486, 0.7368, 0.7775], ["Si", 0.1128, 0.5458, 0.9189], ["Si", 0.8975, 0.819, 0.6966], ["N", 0.3425, 0.5138, 0.8142], ["O", 0.0446, 0.2135, 0.6255], ["N", 0.4471, 0.2368, 0.5573], ["N", 0.0107, 0.0202, 0.753], ["N", 0.5371, 0.6498, 0.9698], ["N", 0.3676, 0.7086, 0.8523], ["N", 0.8495, 0.341, 0.4497], ["Si", 0.7523, 0.9981, 0.6602], ["N", 0.7496, 0.9201, 0.9424], ["N", 0.2763, 0.0349, 0.9399], ["Si", 0.0056, 0.4662, 0.5483], ["Si", 0.1017, 0.7444, 0.608], ["N", 0.4222, 0.9275, 0.7202], ["Si", 0.0038, 0.5699, 0.73], ["N", 0.8763, 0.9638, 0.5367], ["Si", 0.8604, 0.3291, 0.4983], ["Si", 0.2783, 0.3656, 0.6167], ["Si", 0.4479, 0.5517, 0.9505], ["Si", 0.4923, 0.7695, 0.8552], ["Si", 0.6374, 0.5658, 0.8234], ["Si", 0.6554, 0.4775, 0.5207], ["N", 0.7439, 0.2335, 0.8309], ["Si", 0.1168, 0.5393, 0.6519], ["O", 0.9254, 0.5697, 0.5496], ["O", 0.8407, 0.4996, 0.916], ["Si", 0.5791, 0.4399, 0.8887], ["N", 0.9648, 0.94, 0.8314], ["O", 0.8604, 0.611, 0.8508], ["O", 0.482, 0.1626, 0.6829], ["N", 0.4032, 0.7462, 0.7736], ["Si", 0.2044, 0.525, 0.8311], ["N", 0.8798, 0.3203, 0.6666], ["N", 0.9952, 0.8049, 0.5219], ["Si", 0.4402, 0.2453, 0.852], ["N", 0.8422, 0.3253, 0.9574], ["N", 0.4599, 0.8823, 0.6405], ["O", 0.9056, 0.3116, 0.879], ["Si", 0.7628, 0.852, 0.7701], ["Si", 0.3141, 0.2446, 0.5435], ["O", 0.6784, 0.227, 0.6947], ["O", 0.0206, 0.7335, 0.8423], ["Si", 0.3914, 0.4788, 0.5204], ["Si", 0.6824, 0.1521, 0.8602], ["N", 0.2219, 0.2819, 0.5805], ["Si", 0.543, 0.9988, 0.8632], ["N", 0.9057, 0.0364, 0.9029], ["Si", 0.077, 0.7069, 0.801], ["Si", 0.4292, 0.9819, 0.6093], ["O", 0.9044, 0.7616, 0.9576], ["O", 0.0899, 0.8235, 0.7818], ["N", 0.8186, 0.7618, 0.5738], ["N", 0.1078, 0.6106, 0.6962], ["N", 0.0362, 0.0662, 0.4849], ["O", 0.3804, 0.0878, 0.7738], ["Si", 0.4822, 0.1639, 0.7876], ["O", 0.968, 0.3996, 0.5091], ["Si", 0.4759, 0.3604, 0.6433], ["Si", 0.9194, 0.3902, 0.9165], ["N", 0.6493, 0.1631, 0.4735], ["Si", 0.1949, 0.9432, 0.9147], ["N", 0.5977, 0.6448, 0.7445], ["Si", 0.5093, 0.3121, 0.9534], ["Si", 0.5138, 0.7525, 0.6375], ["Si", 0.5226, 0.9083, 0.6861], ["N", 0.2806, 0.8307, 0.9075], ["O", 0.5702, 0.1488, 0.7531], ["Si", 0.6369, 0.4907, 0.6876], ["Si", 0.0954, 0.9105, 0.7474], ["N", 0.2759, 0.124, 0.5214], ["O", 0.8822, 0.7358, 0.6608], ["N", 0.746, 0.5629, 0.7913], ["Si", 0.3374, 0.9899, 0.5247], ["N", 0.6176, 0.3515, 0.9219], ["Si", 0.9903, 0.0425, 0.8633], ["O", 0.3478, 0.1832, 0.8773], ["N", 0.0332, 0.1174, 0.9681], ["N", 0.1164, 0.4314, 0.8184], ["N", 0.0461, 0.4327, 0.9222], ["N", 0.3306, 0.5718, 0.552], ["N", 0.5592, 0.4804, 0.7954], ["N", 0.6776, 0.5087, 0.8648], ["N", 0.6143, 0.2393, 0.9787], ["Si", 0.9419, 0.0886, 0.5227], ["N", 0.1931, 0.5856, 0.8805], ["N", 0.716, 0.1577, 0.9114], ["N", 0.3496, 0.2889, 0.6499], ["N", 0.9001, 0.5445, 0.6974], ["O", 0.2647, 0.7504, 0.7112], ["Si", 0.3301, 0.0283, 0.7359], ["O", 0.5009, 0.8948, 0.8378], ["O", 0.0612, 0.6214, 0.6193], ["N", 0.4035, 0.9281, 0.5635], ["Si", 0.6699, 0.7086, 0.7088], ["N", 0.765, 0.7666, 0.4906], ["Si", 0.9488, 0.4144, 0.695], ["N", 0.665, 0.1457, 0.5583], ["Si", 0.1365, 0.8094, 0.5236], ["N", 0.6877, 0.4306, 0.7252], ["N", 0.2026, 0.9358, 0.5183], ["N", 0.5326, 0.1327, 0.839], ["Si", 0.4167, 0.8769, 0.9245], ["O", 0.3429, 0.0696, 0.6296], ["N", 0.8881, 0.894, 0.4517], ["Si", 0.2059, 0.6239, 0.5374], ["O", 0.4301, 0.2073, 0.9423], ["Si", 0.3337, 0.8285, 0.7399], ["N", 0.1978, 0.646, 0.8033], ["N", 0.1988, 0.7063, 0.4955], ["Si", 0.8126, 0.7973, 0.9274], ["Si", 0.1432, 0.0666, 0.5172], ["Si", 0.6507, 0.5147, 0.759], ["Si", 0.983, 0.3326, 0.631], ["Si", 0.4973, 0.3627, 0.5724], ["O", 0.8658, 0.8203, 0.8855], ["N", 0.6369, 0.9082, 0.5546], ["Si", 0.8879, 0.0291, 0.728], ["O", 0.6132, 0.7411, 0.606], ["O", 0.3469, 0.6225, 0.9311], ["N", 0.8276, 0.5522, 0.6164], ["N", 0.4578, 0.9679, 0.4965], ["Si", 0.876, 0.2572, 0.8364], ["N", 0.459, 0.0016, 0.9029], ["N", 0.6844, 0.008, 0.8666], ["N", 0.7247, 0.6872, 0.9146], ["Si", 0.8203, 0.6139, 0.5748], ["N", 0.4363, 0.4237, 0.9634], ["N", 0.8293, 0.7785, 0.8059], ["O", 0.6262, 0.57, 0.4814], ["O", 0.5482, 0.756, 0.5161], ["N", 0.4238, 0.2824, 0.8032], ["O", 0.8666, 0.1561, 0.7179], ["Si", 0.3518, 0.5608, 0.6027], ["N", 0.0576, 0.1313, 0.5511], ["Si", 0.0205, 0.035, 0.9323], ["N", 0.863, 0.9531, 0.6871], ["Si", 0.9308, 0.0273, 0.7963], ["N", 0.48, 0.3777, 0.8623], ["Si", 0.5165, 0.8831, 0.532], ["N", 0.404, 0.4275, 0.6012], ["N", 0.7865, 0.7806, 0.7266], ["O", 0.0126, 0.8428, 0.6003], ["N", 0.5735, 0.6924, 0.8247], ["O", 0.9172, 0.3412, 0.802], ["Si", 0.5886, 0.6825, 0.926], ["N", 0.7266, 0.3562, 0.5168], ["N", 0.7343, 0.9428, 0.6156], ["N", 0.052, 0.4203, 0.6596], ["N", 0.5151, 0.7844, 0.904], ["N", 0.0033, 0.3607, 0.5818], ["N", 0.7091, 0.5902, 0.5432], ["Si", 0.7098, 0.2642, 0.9433], ["Si", 0.5921, 0.1344, 0.7069], ["N", 0.0156, 0.4273, 0.7395], ["Si", 0.6657, 0.6874, 0.5097], ["N", 0.5427, 0.0632, 0.6061], ["O", 0.2891, 0.1136, 0.7025], ["Si", 0.5513, 0.1841, 0.585], ["Si", 0.7803, 0.5799, 0.8867], ["N", 0.6999, 0.6107, 0.6759], ["N", 0.5706, 0.3046, 0.6097], ["N", 0.8516, 0.193, 0.5134], ["O", 0.125, 0.5177, 0.5379], ["N", 0.0408, 0.8283, 0.7093], ["Si", 0.8525, 0.6388, 0.8032], ["N", 0.1228, 0.6314, 0.9579], ["Si", 0.0845, 0.2388, 0.5811], ["Si", 0.3748, 0.11, 0.917], ["O", 0.6265, 0.8462, 0.7715], ["Si", 0.4472, 0.4209, 0.8144], ["Si", 0.9283, 0.8495, 0.5642]]}, "structure_after_r2scan": {"lattice_angstrom": [[12.272, 0.0, 0.0], [0.0, 12.272, 0.0], [0.0, 0.0, 34.717]], "sites_fractional": [["Ga", 0.996, 0.0011, 0.4411], ["Ga", 0.3404, 0.3301, 0.4391], ["Ga", 0.9456, 0.4394, 0.4285], ["Ga", 0.2408, 0.7297, 0.4468], ["Ga", 0.5421, 0.0619, 0.4637], ["Ga", 0.739, 0.2411, 0.4361], ["Ga", 0.5159, 0.5338, 0.4447], ["Ga", 0.7807, 0.8002, 0.4384], ["Sb", 0.1313, 0.3614, 0.401], ["Sb", 0.3916, 0.1218, 0.4048], ["Sb", 0.1334, 0.8752, 0.4016], ["Sb", 0.3797, 0.6365, 0.3977], ["Sb", 0.614, 0.3814, 0.3989], ["Sb", 0.8759, 0.1232, 0.3941], ["Sb", 0.618, 0.8972, 0.4021], ["Sb", 0.8707, 0.6284, 0.3993], ["Ga", 0.0005, 0.2511, 0.3531], ["Ga", 0.2594, 0.0015, 0.3572], ["Ga", 0.0038, 0.7506, 0.3558], ["Ga", 0.2461, 0.4976, 0.3557], ["Ga", 0.4959, 0.2477, 0.355], ["Ga", 0.7481, 0.9988, 0.3534], ["Ga", 0.507, 0.7636, 0.3547], ["Ga", 0.7473, 0.5014, 0.3547], ["Sb", 0.125, 0.125, 0.3093], ["Sb", 0.375, 0.375, 0.3093], ["Sb", 0.125, 0.625, 0.3093], ["Sb", 0.375, 0.875, 0.3093], ["Sb", 0.625, 0.125, 0.3093], ["Sb", 0.875, 0.375, 0.3093], ["Sb", 0.625, 0.625, 0.3093], ["Sb", 0.875, 0.875, 0.3093], ["Ga", 0.0, 0.0, 0.2651], ["Ga", 0.25, 0.25, 0.2651], ["Ga", 0.0, 0.5, 0.2651], ["Ga", 0.25, 0.75, 0.2651], ["Ga", 0.5, 0.0, 0.2651], ["Ga", 0.75, 0.25, 0.2651], ["Ga", 0.5, 0.5, 0.2651], ["Ga", 0.75, 0.75, 0.2651], ["Sb", 0.125, 0.375, 0.2209], ["Sb", 0.375, 0.125, 0.2209], ["Sb", 0.125, 0.875, 0.2209], ["Sb", 0.375, 0.625, 0.2209], ["Sb", 0.625, 0.375, 0.2209], ["Sb", 0.875, 0.125, 0.2209], ["Sb", 0.625, 0.875, 0.2209], ["Sb", 0.875, 0.625, 0.2209], ["Ga", 0.0, 0.25, 0.1767], ["Ga", 0.25, 0.0, 0.1767], ["Ga", 0.0, 0.75, 0.1767], ["Ga", 0.25, 0.5, 0.1767], ["Ga", 0.5, 0.25, 0.1767], ["Ga", 0.75, 0.0, 0.1767], ["Ga", 0.5, 0.75, 0.1767], ["Ga", 0.75, 0.5, 0.1767], ["Sb", 0.125, 0.125, 0.1326], ["Sb", 0.375, 0.375, 0.1326], ["Sb", 0.125, 0.625, 0.1326], ["Sb", 0.375, 0.875, 0.1326], ["Sb", 0.625, 0.125, 0.1326], ["Sb", 0.875, 0.375, 0.1326], ["Sb", 0.625, 0.625, 0.1326], ["Sb", 0.875, 0.875, 0.1326], ["Ga", 0.0009, 0.9984, 0.0835], ["Ga", 0.2449, 0.2544, 0.0849], ["Ga", 0.001, 0.4938, 0.0861], ["Ga", 0.2375, 0.7613, 0.0877], ["Ga", 0.5037, 0.9965, 0.0893], ["Ga", 0.7517, 0.2477, 0.0902], ["Ga", 0.4868, 0.5128, 0.0889], ["Ga", 0.7642, 0.7325, 0.0863], ["Sb", 0.1053, 0.3639, 0.0353], ["Sb", 0.385, 0.1253, 0.0446], ["Sb", 0.1389, 0.8867, 0.035], ["Sb", 0.3516, 0.6294, 0.0441], ["Sb", 0.6542, 0.4124, 0.0527], ["Sb", 0.8532, 0.1138, 0.041], ["Sb", 0.6222, 0.8559, 0.0475], ["Sb", 0.9029, 0.6258, 0.0369], ["Ga", 0.9612, 0.2279, 0.9896], ["Ga", 0.3152, 0.982, 0.9922], ["Ga", 0.0525, 0.7695, 0.9743], ["Ga", 0.1816, 0.5498, 0.0022], ["Ga", 0.5597, 0.2389, 0.0297], ["Ga", 0.7422, 0.9603, 0.9969], ["Ga", 0.4773, 0.7604, 0.0028], ["Ga", 0.8116, 0.4499, 0.9976], ["N", 0.2408, 0.9378, 0.7496], ["N", 0.5243, 0.462, 0.6716], ["Si", 0.9203, 0.8202, 0.845], ["Si", 0.6646, 0.0235, 0.5846], ["O", 0.7975, 0.1243, 0.6497], ["Si", 0.7689, 0.0274, 0.9106], ["O", 0.5342, 0.5601, 0.9108], ["Si", 0.7157, 0.2062, 0.5194], ["N", 0.8208, 0.9868, 0.771], ["O", 0.4016, 0.5299, 0.4795], ["O", 0.3298, 0.3634, 0.519], ["O", 0.09, 0.905, 0.9446], ["Si", 0.8382, 0.6105, 0.6618], ["N", 0.9545, 0.14, 0.8305], ["N", 0.1745, 0.7371, 0.5672], ["O", 0.4289, 0.6613, 0.6251], ["Si", 0.2953, 0.6914, 0.8959], ["N", 0.9834, 0.6316, 0.7777], ["N", 0.5296, 0.4498, 0.5373], ["O", 0.1759, 0.7811, 0.6483], ["N", 0.1099, 0.0339, 0.8926], ["Si", 0.0283, 0.4058, 0.7898], ["Si", 0.3634, 0.1599, 0.6676], ["Si", 0.7093, 0.8295, 0.5913], ["Si", 0.3406, 0.6622, 0.8091], ["N", 0.636, 0.0095, 0.6907], ["N", 0.5782, 0.7818, 0.6851], ["Si", 0.1499, 0.748, 0.6933], ["N", 0.246, 0.5053, 0.6304], ["Si", 0.8096, 0.2159, 0.6833], ["Si", 0.882, 0.8597, 0.5002], ["N", 0.4208, 0.8789, 0.9754], ["Si", 0.5539, 0.7401, 0.7796], ["Si", 0.1159, 0.5483, 0.9209], ["Si", 0.9034, 0.8216, 0.6988], ["N", 0.3471, 0.5175, 0.8168], ["O", 0.0539, 0.2163, 0.6277], ["N", 0.4537, 0.2395, 0.5595], ["N", 0.0156, 0.0235, 0.7555], ["N", 0.5418, 0.6516, 0.9717], ["N", 0.3721, 0.7119, 0.8546], ["N", 0.8536, 0.3417, 0.4517], ["Si", 0.7588, 0.001, 0.6623], ["N", 0.7513, 0.9224, 0.9444], ["N", 0.2809, 0.0393, 0.9415], ["Si", 0.0113, 0.4686, 0.5502], ["Si", 0.1076, 0.7476, 0.6099], ["N", 0.4281, 0.9312, 0.7221], ["Si", 0.01, 0.5738, 0.732], ["N", 0.883, 0.9668, 0.5396], ["Si", 0.8653, 0.3315, 0.5001], ["Si", 0.2846, 0.369, 0.6184], ["Si", 0.4523, 0.5543, 0.952], ["Si", 0.4968, 0.7728, 0.8571], ["Si", 0.6431, 0.5694, 0.8256], ["Si", 0.6603, 0.4804, 0.5224], ["N", 0.7471, 0.2403, 0.8343], ["Si", 0.1242, 0.543, 0.6539], ["O", 0.932, 0.5726, 0.5528], ["O", 0.8464, 0.5025, 0.9182], ["Si", 0.5838, 0.4423, 0.8903], ["N", 0.9679, 0.9432, 0.8345], ["O", 0.8657, 0.6138, 0.8529], ["O", 0.4852, 0.163, 0.6862], ["N", 0.4085, 0.7505, 0.776], ["Si", 0.2083, 0.5286, 0.8329], ["N", 0.8884, 0.3218, 0.6689], ["N", 0.0002, 0.808, 0.5237], ["Si", 0.446, 0.2482, 0.8531], ["N", 0.847, 0.3272, 0.9592], ["N", 0.4654, 0.8856, 0.6426], ["O", 0.9119, 0.3148, 0.8809], ["Si", 0.7679, 0.855, 0.7721], ["Si", 0.3214, 0.248, 0.545], ["O", 0.6831, 0.2317, 0.6956], ["O", 0.0252, 0.7363, 0.8441], ["Si", 0.397, 0.4827, 0.5222], ["Si", 0.6857, 0.1551, 0.8619], ["N", 0.2293, 0.284, 0.5823], ["Si", 0.5476, 0.0018, 0.8648], ["N", 0.9089, 0.0401, 0.9061], ["Si", 0.0814, 0.7122, 0.8025], ["Si", 0.4338, 0.985, 0.6114], ["O", 0.9061, 0.7682, 0.9612], ["O", 0.0967, 0.8302, 0.7846], ["N", 0.8245, 0.764, 0.5762], ["N", 0.1142, 0.614, 0.6985], ["N", 0.0416, 0.0686, 0.4871], ["O", 0.3869, 0.0923, 0.775], ["Si", 0.4886, 0.1679, 0.7885], ["O", 0.9721, 0.403, 0.511], ["Si", 0.4812, 0.3643, 0.6451], ["Si", 0.9248, 0.3926, 0.9183], ["N", 0.6543, 0.1644, 0.4765], ["Si", 0.1994, 0.9468, 0.9166], ["N", 0.6039, 0.6482, 0.7469], ["Si", 0.513, 0.3163, 0.9553], ["Si", 0.5195, 0.7562, 0.6395], ["Si", 0.5288, 0.9121, 0.6879], ["N", 0.2848, 0.834, 0.91], ["O", 0.579, 0.1532, 0.755], ["Si", 0.6409, 0.4933, 0.6896], ["Si", 0.1014, 0.9147, 0.7492], ["N", 0.2821, 0.1263, 0.5235], ["O", 0.8877, 0.7381, 0.6632], ["N", 0.7516, 0.5648, 0.7937], ["Si", 0.3428, 0.9922, 0.5265], ["N", 0.6221, 0.3576, 0.9248], ["Si", 0.9927, 0.0462, 0.8659], ["O", 0.3547, 0.1869, 0.879], ["N", 0.0336, 0.1087, 0.9739], ["N", 0.1195, 0.4347, 0.8213], ["N", 0.0508, 0.4347, 0.9267], ["N", 0.3361, 0.5749, 0.5542], ["N", 0.5653, 0.4833, 0.7978], ["N", 0.6825, 0.5121, 0.8672], ["N", 0.6179, 0.2432, 0.9812], ["Si", 0.948, 0.0912, 0.525], ["N", 0.1967, 0.5881, 0.8829], ["N", 0.7185, 0.1603, 0.9137], ["N", 0.3554, 0.2923, 0.652], ["N", 0.9065, 0.5465, 0.6995], ["O", 0.2694, 0.7541, 0.714], ["Si", 0.3356, 0.0325, 0.7371], ["O", 0.5041, 0.8982, 0.8399], ["O", 0.0666, 0.6249, 0.6218], ["N", 0.4087, 0.9311, 0.5656], ["Si", 0.6753, 0.7122, 0.7109], ["N", 0.7694, 0.7701, 0.493], ["Si", 0.9569, 0.417, 0.6969], ["N", 0.672, 0.1491, 0.5614], ["Si", 0.1411, 0.8119, 0.5252], ["N", 0.6915, 0.4329, 0.7274], ["N", 0.2083, 0.9384, 0.5205], ["N", 0.5378, 0.1356, 0.8406], ["Si", 0.4212, 0.8803, 0.9261], ["O", 0.3477, 0.0722, 0.632], ["N", 0.8899, 0.8997, 0.4541], ["Si", 0.2116, 0.6266, 0.5392], ["O", 0.434, 0.2109, 0.9448], ["Si", 0.3395, 0.8329, 0.7418], ["N", 0.2018, 0.65, 0.8059], ["N", 0.204, 0.7087, 0.4974], ["Si", 0.8162, 0.8004, 0.9294], ["Si", 0.149, 0.0693, 0.5189], ["Si", 0.6561, 0.5178, 0.7611], ["Si", 0.9916, 0.3349, 0.6331], ["Si", 0.5033, 0.3659, 0.5742], ["O", 0.8742, 0.8216, 0.8884], ["N", 0.6414, 0.9114, 0.557], ["Si", 0.893, 0.0322, 0.7301], ["O", 0.6197, 0.7443, 0.6084], ["O", 0.3504, 0.6265, 0.9336], ["N", 0.8312, 0.5551, 0.6189], ["N", 0.4635, 0.9702, 0.4988], ["Si", 0.8801, 0.2601, 0.8384], ["N", 0.4645, 0.0056, 0.905], ["N", 0.6886, 0.011, 0.8686], ["N", 0.7297, 0.6892, 0.917], ["Si", 0.8254, 0.6166, 0.5769], ["N", 0.4398, 0.4274, 0.9668], ["N", 0.8323, 0.7815, 0.8087], ["O", 0.6313, 0.5732, 0.4834], ["O", 0.5534, 0.7579, 0.5188], ["N", 0.4306, 0.2862, 0.8048], ["O", 0.8686, 0.1588, 0.7203], ["Si", 0.3576, 0.5644, 0.6046], ["N", 0.064, 0.1338, 0.5531], ["Si", 0.0234, 0.0346, 0.9352], ["N", 0.8691, 0.9555, 0.6895], ["Si", 0.9356, 0.0292, 0.7985], ["N", 0.4842, 0.3806, 0.8644], ["Si", 0.522, 0.8852, 0.5343], ["N", 0.4106, 0.4314, 0.6032], ["N", 0.7922, 0.783, 0.7291], ["O", 0.0182, 0.8456, 0.6022], ["N", 0.5788, 0.6957, 0.8272], ["O", 0.9226, 0.3425, 0.8039], ["Si", 0.593, 0.6853, 0.9279], ["N", 0.732, 0.3588, 0.5188], ["N", 0.7395, 0.9452, 0.6178], ["N", 0.0598, 0.4234, 0.6617], ["N", 0.5197, 0.7874, 0.9061], ["N", 0.011, 0.3635, 0.584], ["N", 0.7149, 0.5925, 0.5452], ["Si", 0.7127, 0.2671, 0.9451], ["Si", 0.5984, 0.1378, 0.7083], ["N", 0.0217, 0.431, 0.7419], ["Si", 0.6708, 0.6893, 0.5116], ["N", 0.5476, 0.066, 0.6084], ["O", 0.2919, 0.1181, 0.7044], ["Si", 0.5573, 0.1872, 0.5876], ["Si", 0.7859, 0.5827, 0.8886], ["N", 0.7062, 0.6122, 0.6787], ["N", 0.5759, 0.3083, 0.6121], ["N", 0.8575, 0.1961, 0.5159], ["O", 0.1308, 0.5202, 0.5397], ["N", 0.0463, 0.8307, 0.7119], ["Si", 0.8578, 0.6422, 0.805], ["N", 0.1245, 0.6336, 0.9604], ["Si", 0.0922, 0.2413, 0.5829], ["Si", 0.3802, 0.1141, 0.9187], ["O", 0.6317, 0.8493, 0.7739], ["Si", 0.4521, 0.4248, 0.8161], ["Si", 0.934, 0.8516, 0.5661]]}, "definitions": "The barrier for holes is the channel's valence edge less the insulator's, and that for electrons is the insulator's conduction edge less the channel's. By our own rule, the glass's valence edge passes over one filled level for every 20 anions, which in oxides usually puts it 0.2 to 0.7 eV under the highest, and with nitrogen can put it further. Its conduction edge passes over up to as many empty levels that are spread over fewer than ten atoms.", "notes_on_the_results": {"why_null": "Most of this design's stacks have no gap, so charge can cross their interfaces and pin the line-up. The mean barriers are left null, as are those of each stack with no gap."}, "run_times": ["r²SCAN and HSE06 on the channel's crystal in our DFT code (8 atoms): 64 s on 16 vCPUs (AMD EPYC).", "melt, quench and vibrations of the glass with PET-MAD, 6 runs (129 atoms): 2,822 to 3,154 s each on 4 vCPUs (AMD EPYC).", "r²SCAN relaxation of the glass in our DFT code, 5 runs (129 atoms): 83 to 142 s each on 16 vCPUs (AMD EPYC, Intel Xeon).", "levels of the glass in our DFT code, once with HSE06 and twice with dielectric-dependent PBE0, 5 runs (129 atoms): 141 to 441 s each on 16 vCPUs (AMD EPYC, Intel Xeon).", "r²SCAN relaxation of the glass in our DFT code, with no result: 363 s on 16 vCPUs (Intel Xeon).", "melt and quench of the insulator on the channel with PET-MAD, 10 runs (293 atoms): 664 to 1,988 s each on 16 vCPUs (AMD EPYC, Intel Xeon).", "r²SCAN relaxation of the stack in our DFT code, 10 runs (293 atoms): 359 to 579 s each on 16 vCPUs (AMD EPYC, Intel Xeon)."]}